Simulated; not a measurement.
{"formula": "CaRuSi2", "space_group": "P2_1/m", "property": "optical response and colour of a metal", "method": {"name": "r²SCAN", "program": "dft", "known_error": "In our tests on 21 metals, its reflectance near 633 nm missed the measured one by 4 percentage points in the median, but by 19 to 28 in copper, TiN and AuAl₂, and in an earlier test by 38 in VN."}, "notes": ["The spectrum is that of independent particles, without local fields or spin–orbit coupling. The free electrons' damping isn't calculated, but taken as 0.1 eV. The transitions between bands are smeared by 0.1 eV, and their lifetimes, which would smooth peaks and dips, are left out.", "A reflectance is a flat surface's at normal incidence, and the colour is that of its mirror reflection in daylight. They and ε are means over polarisations. The film is free-standing and has that mean ε, and the sunlight is AM1.5G. The sphere is far smaller than the wavelength, and a value for a range is a mean over photon energy.", "The lowest plasmon is taken as the first energy at which ε₁ rises through zero with an ε₂ under 2, or under 5 if that zero is sharp. The strongest peak of energy loss can lie far higher. Over 8 eV ε₁ often grazes zero, so the plasmon can be many eV wide, and another zero could have counted. Its energy hasn't been tested against measurement."], "structure": {"cell": {"a": 4.527, "b": 3.946, "c": 8.269, "beta": 102.19}, "sites": [["Ca", "2e", 0.0758, 0.25, 0.1975], ["Ru", "2e", 0.381, 0.25, 0.6145], ["Si", "2e", 0.4711, 0.25, 0.9095], ["Si", "2e", 0.8333, 0.25, 0.5105]], "relaxed_in": "r²SCAN", "starting_structure": "a calculated one from the Open Quantum Materials Database"}, "values": {"unscreened_plasma_energy_of_free_electrons_eV": 3.84, "least_unscreened_plasma_energy_over_polarisations_eV": 2.91, "polarisation_of_plasmon_and_onset": "in the direction in which the crystal conducts best", "lowest_plasmon_eV": 17.04, "interband_onset_eV": null, "reflectance_percent": {"450 nm": 42, "550 nm": 41, "633 nm": 41, "650 nm": 42}, "permittivity_at_633_nm": {"ε1": 4.1, "ε2": 12}, "interband_ε2": {"0.5 eV": 38, "0.75 eV": 26, "1 eV": 18, "1.25 eV": 14, "1.5 eV": 12, "2 eV": 12, "3 eV": 13, "5 eV": 8.1}, "colour_CIELAB": {"L*": 70, "a*": 1, "b*": -1, "C*": 1}, "sunlight_absorbed_by_an_opaque_piece_percent": 52, "daylight_through_a_10_nm_film_percent": 35, "width_of_hyperbolic_range_eV": 0.0, "absorption_of_a_small_sphere_in_water_um2_per_um3": {"400 to 700 nm": 15, "700 to 1350 nm": 8.9}, "mean_interband_ε2_from_800_to_2500_nm": 20}, "ground_state": {"method": "r²SCAN", "program": "dft", "energy_above_hull_meV_per_atom": 0, "magnetic_order": "none"}, "notes_on_the_results": {"notes": ["The free electrons' plasma energy is 3.84 eV (4.5 along b, 4.0 at 28° from a and 2.9 at 16° from c). The plasmon is given for light polarised in the direction in which the crystal conducts best. That polarisation's ε₁ first rises through zero at 1.49 eV, but with an ε₂ of 9.8 that is too damped to count as a plasmon. The lowest zero that is sharp, or has little loss, is the plasmon at 17.04 eV.", "For light polarised in the direction in which the crystal conducts best, the ε₂ of the transitions between bands is already over 1 at 0.3 eV, the lowest energy that is looked at, so no onset is given. A clear window, in which it stays under 1 just above the plasmon, is looked for only where the plasmon lies under 5 eV.", "At 633 nm, depending on the polarisation, the reflectance runs from 36 to 46%, a contrast of 10 points.", "The absorption of a small sphere of it in water has no strong, clear peak between 0.5 and 5 eV, but rises to 53 μm² per μm³ by 5 eV. The sphere's plasmon needs ε₁ near −3.5 and a small ε₂.", "From 3.59 eV to 7.16 eV, ε₁ is negative for one polarisation and positive for another, and that is the widest of several such stretches. But to count as hyperbolic it has to be larger in size than ε₂ in both, and no such range is 0.05 eV wide. Within that stretch it comes nearest at 4.28 eV, where ε is −2.3 + 8.8i along b and 3.5 + 8.8i at 35° from a."]}, "run_times": {"this_property": ["r²SCAN single point with independent-particle optics (8 atoms, 450 k-points, 63 empty bands, k·p interpolation between the k-points): 32 min on 4 vCPUs (AMD EPYC)."]}}